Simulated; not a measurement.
{"formula": "Zr2TlC", "space_group": "P6_3/mmc", "property": "Bader charges", "method": {"name": "r²SCAN, with Bader's analysis of the density", "program": "our DFT code", "known_error": "In our tests on over 100 crystals, our DFT code's and VASP's mean charges of an element differed by 0.01 e in the median, and by about 0.3 e at most, in perchlorates, where our DFT code's match a calculation with all the electrons."}, "notes": ["A Bader charge is not an oxidation state: in a salt it's usually smaller, and in an alloy it also counts how the atoms share the space.", "Our own script averages the atoms' charges, and gives any maximum of the density on a bond between two like atoms of a non-metal or metalloid to those atoms.", "Electrons between the atoms, as in an electride, count as an atom's unless the density has a maximum there.", "The values leave out spin–orbit coupling."], "values": {"mean_charges_e": {"Zr": 1.63, "Tl": -1.0, "C": -2.26}, "mean_basin_volumes_Å3": {"Zr": 14.5, "Tl": 30.0, "C": 15.2}}, "structure": {"cell": {"a": 3.38, "c": 14.995}, "sites": [["Zr", "4f", "1/3", "2/3", 0.5819], ["Tl", "2c", "1/3", "2/3", 0.25], ["C", "2a", 0, 0, 0]], "relaxed_in": "r²SCAN", "starting_structure": "a calculated one from the Materials Project"}, "ground_state": {"method": "r²SCAN", "program": "our DFT code", "energy_above_hull_meV_per_atom": 0, "magnetic_order": "none"}, "run_times": {"this_property": ["Our DFT code, r²SCAN single point with Bader charges (8 atoms, 900 k-points): 14 s on 4 vCPUs (AMD EPYC)."]}}